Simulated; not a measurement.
{"formula": "Y2NiCu2", "space_group": "C2/m", "property": "electric field gradients and quadrupole couplings", "method": {"name": "r²SCAN", "program": "our DFT code", "known_error": "In our tests on 74 crystals, 83 quadrupole couplings of various elements lay typically 10% from the measured ones, and within 25% four times in five, though small ones can be far off."}, "notes": ["The gradients are for atoms at rest. Vzz is the tensor's principal value of largest size. A coupling is the size of eQVzz/h, for the isotope's tabulated quadrupole moment Q (Stone, IAEA, INDC(NDS)-0833, 2021). A site's number counts its element's sites in the structure's order.", "The gradient at Ni is less sure than the known error says. In our repeats of gradients over 0.3 × 10²¹ V/m² that passed our other checks, our DFT code's and VASP's sizes differed by over a quarter at 17 of 48 sites of Ni and 12 of 44 of Ir, against 4% of all others."], "caution": "Some of these results are doubtful; see the notes after them.", "values": {"sites": {"Y1": {"Vzz_1e21_V_per_m2": 2.27, "asymmetry": 0.66}, "Y2": {"Vzz_1e21_V_per_m2": 4.1, "asymmetry": 0.4}, "Ni": {"Vzz_1e21_V_per_m2": -3.91, "asymmetry": 0.75, "isotope": "61Ni", "quadrupole_coupling_size_MHz": 15.3, "highest_NQR_line_MHz": 8.35}, "Cu1": {"Vzz_1e21_V_per_m2": 3.64, "asymmetry": 0.54, "Vzz_axis": "at 83° to its shortest bond (to Ni)", "isotope": "63Cu", "quadrupole_coupling_size_MHz": 19.4, "highest_NQR_line_MHz": 10.1}, "Cu2": {"Vzz_1e21_V_per_m2": -6.04, "asymmetry": 0.08, "Vzz_axis": "at 26° to its shortest bond (to Ni)", "isotope": "63Cu", "quadrupole_coupling_size_MHz": 32.2, "highest_NQR_line_MHz": 16.1}}}, "structure": {"cell": {"a": 10.053, "b": 3.933, "c": 10.734, "beta": 116.25}, "sites": [["Y", "4i", 0.0347, 0, 0.3496], ["Y", "4i", 0.1996, 0, 0.1205], ["Ni", "4i", 0.2763, 0, 0.6733], ["Cu", "4i", 0.3621, 0, 0.4318], ["Cu", "4i", 0.4873, 0, 0.1128]], "relaxed_in": "r²SCAN", "starting_structure": "a calculated one from the Alexandria database"}, "ground_state": {"method": "r²SCAN", "program": "our DFT code", "energy_above_hull_meV_per_atom": 18, "magnetic_order": "none"}, "notes_on_the_results": {"notes": ["By Löwdin's projections, Cu1's d orbitals hold 9.72 electrons, and dxy + dx²−y² − (dxz + dyz)/2 − dz² is 0.00, with z along the axis of Vzz; Cu2's d orbitals hold 9.71 electrons, and dxy + dx²−y² − (dxz + dyz)/2 − dz² is 0.00, with z along the axis of Vzz. These counts move charge from anions to cations, so they compare only between sites with like neighbours, and to about 0.03 electron. A positive imbalance makes Vzz more positive, but uneven p orbitals, which aren't counted, often outweigh it.", "At Y1, Y2 and Ni, a coarser mesh of k-points may change the gradient by up to a quarter, or by 0.04 × 10²¹ V/m² where it is small."]}, "run_times": {"this_property": ["Our DFT code, r²SCAN single point with electric field gradients, 2 runs (10 atoms): 20 s (1,024 k-points) and 80 s (2,304 k-points) on 16 vCPUs.", "Our DFT code, r²SCAN single point (10 atoms, 540 k-points): 18 s on 16 vCPUs (AMD EPYC).", "Together these used 31 vCPU-minutes."]}}